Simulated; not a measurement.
{"formula": "InAlAs2", "space_group": "P-4m2", "property": "self-trapping of a carrier as a small polaron", "of": {"carrier": "hole"}, "method": {"name": "r²SCAN+rVV10 supercell at one k-point, searched from several distortions in PBEsol, with the carrier's self-interaction avoided by taking its energy from an orbital of the distorted, neutral cell and its forces from a run with a twentieth of it", "program": "VASP 6.6.1, with our DFT code for the permittivities", "known_error": "In 34 cases in oxides and halides, of which only three were free holes, it agreed with measurement on whether a carrier traps itself."}, "notes": ["A starting distortion around a single atom was calculated for As and In, and for no other element.", "The remaining notes are on the crystal's structure and ground state.", "The gap in r²SCAN+rVV10 is typically 20 to 30% too narrow, by our tests."], "caution": "The crystal's structure or ground state is in some doubt; see the notes after the results.", "values": {"trapping_energy_eV": 0.0}, "structure": {"cell": {"a": 4.144, "c": 5.875}, "sites": [["In", "1a", 0, 0, 0], ["Al", "1c", 0.5, 0.5, 0.5], ["As", "2g", 0, 0.5, 0.2714]], "relaxed_in": "r²SCAN+rVV10", "starting_structure": "a calculated one, made by putting other elements into a structure from the Materials Project or the Crystallography Open Database and relaxing it with the learned potential PET-OMat"}, "ground_state": {"method": "r²SCAN+rVV10", "program": "our DFT code", "energy_above_hull_meV_per_atom": 12, "magnetic_order": "none"}, "notes_on_the_results": {"notes": ["The supercell has 48 atoms, and its images lie 11.0 Å apart. In that cell, at one mean-value k-point, away from Γ, VASP relaxed two starting distortions with PBEsol, in which none bound the hole, and then the likeliest of them with r²SCAN+rVV10. In r²SCAN+rVV10, at that k-point, the undistorted cell's highest filled orbital is 77% on As and 20% on In, counting only what lies within spheres about the atoms.", "No self-trapped hole was found. From the likeliest starting structure it spread too far to count as localised in both functionals, even when the forces that it exerts on the atoms were artificially increased. So the trapping energy is given as 0. A large polaron, wider than the cell, isn't ruled out.", "The remaining notes are on the crystal's structure and ground state.", "Another structure of this formula, one from Alexandria in space group I-42d, lies 12 meV per atom below the crystal."]}, "run_times": {"this_property": ["Our DFT code, r²SCAN single point, 2 runs (4 atoms): 4 s (96 k-points) and 5 s (392 k-points) on 4 vCPUs (AMD EPYC).", "Our DFT code, r²SCAN single point with band energies, 2 runs (4 atoms, 96 k-points): 3 s (bands at 14 k-points) and 5 s (bands at 78 k-points) on 4 vCPUs (AMD EPYC).", "Our DFT code, r²SCAN DFPT Γ-point phonons, permittivity and Born charges with their ground state (4 atoms, 216 k-points, 1,000-point k-mesh for the density and further k-points of its own for the field's response): 79 s on 4 vCPUs (Intel Xeon 6975P-C)."]}}